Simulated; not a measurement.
{"formula": "K2Sb2Te3S", "space_group": "P1", "property": "orbital make-up of the electronic states", "method": {"name": "r²SCAN+rVV10, with Löwdin's projections of the states", "program": "our DFT code", "known_error": "In our tests on 61 crystals, our DFT code and VASP agreed within 0.05 eV on a centre and 1 point on a share nine times in ten, but another choice of orbitals often changes a share by 10 to 60% of itself, and typically moves a centre by 0.1 eV, or by 0.3 for an early metal's d and 0.7 for a metal's p."}, "notes": ["Our DFT code projects the states on free atoms' orbitals, made orthogonal by Löwdin's method, and our own script averages over energy, so counts and shares are approximate.", "A shell's centre is the mean energy of the middle 80% of its filled states, over all its element's atoms, and its marks are the means around their 10% and 90% points. Its count includes its share of the bonds, so a formally empty shell has one too.", "Energies are from the valence-band top, and states are counted down to −17 eV. A shell may have gaps between its marks, so its centre is a mean and needn't be a level. Weight in a distant band can pull a mark far out, and the centre too.", "The shares of the highest filled and the lowest empty state are means over any states that are degenerate with them. Those within 0.3 eV can differ, since a flatter band nearby can outweigh that state.", "The rest of the states lies in shells that aren't named, such as most elements' outer s, or in no orbital, as between the atoms. Most metals' empty p shells aren't projected on, so their neighbours' counts and shares take in part of that weight.", "These states are calculated without spin–orbit coupling, which would split Sb 5p and Te 5p.", "The remaining notes are on the crystal's structure and ground state.", "Without spin–orbit coupling, a narrow gap in r²SCAN+rVV10 of a compound of Sb, Te, Hg or Tl can be too wide as well as too narrow.", "With spin–orbit coupling a gap in r²SCAN+rVV10 is usually too narrow, so it needn't be nearer the real one than the gap without."], "caution": "The crystal's structure or ground state is in some doubt; see the notes after the results.", "values": {"filled_shells": {"K 3p": {"electrons_per_atom": 6.0, "centre_eV": -13.61, "lower_mark_eV": -13.7, "upper_mark_eV": -13.4}, "Sb 5s": {"electrons_per_atom": 1.8, "centre_eV": -8.58, "lower_mark_eV": -12.2, "upper_mark_eV": -2.6}, "Sb 5p": {"electrons_per_atom": 2.7, "centre_eV": null, "lower_mark_eV": null, "upper_mark_eV": -1.3}, "Te 5s": {"electrons_per_atom": 1.8, "centre_eV": -10.32, "lower_mark_eV": -11.5, "upper_mark_eV": -6.9}, "Te 5p": {"electrons_per_atom": 4.6, "centre_eV": -1.67, "lower_mark_eV": -4.3, "upper_mark_eV": -0.4}, "S 3p": {"electrons_per_atom": 4.8, "centre_eV": -2.24, "lower_mark_eV": -4.7, "upper_mark_eV": -0.8}}, "shares_within_0.3_eV_of_the_valence_band_top_percent": {"Te 5p": 70, "Sb 5s": 10, "Sb 5p": 9, "S 3p": 8, "the rest": 3}, "shares_within_0.3_eV_of_the_conduction_band_bottom_percent": {"Sb 5p": 47, "Te 5p": 30, "Sb 5s": 6, "Te 5s": 5, "S 3p": 4, "the rest": 8}, "shares_of_the_highest_filled_state_percent": {"Te 5p": 73, "Sb 5s": 12, "Sb 5p": 8, "S 3p": 4, "the rest": 2}, "shares_of_the_lowest_empty_state_percent": {"Sb 5p": 47, "Te 5p": 29, "Sb 5s": 7, "Te 5s": 6, "S 3p": 3, "the rest": 8}}, "structure": {"cell": {"a": 6.359, "b": 6.809, "c": 7.644, "alpha": 108.26, "beta": 113.32, "gamma": 92.23}, "sites": [["K", "1a", 0, 0, 0], ["K", "1a", 0.3152, 0.7265, 0.6109], ["Sb", "1a", 0.5498, 0.4459, 0.1039], ["Sb", "1a", 0.8093, 0.3144, 0.6292], ["Te", "1a", 0.2642, 0.2421, 0.6524], ["Te", "1a", 0.5786, 0.0601, 0.161], ["Te", "1a", 0.9851, 0.5319, 0.0907], ["S", "1a", 0.7883, 0.6348, 0.5595]], "relaxed_in": "r²SCAN+rVV10", "starting_structure": "a calculated one from the Open Quantum Materials Database"}, "ground_state": {"method": "r²SCAN+rVV10", "program": "our DFT code", "energy_above_hull_meV_per_atom": 35, "magnetic_order": "none"}, "notes_on_the_results": {"notes": ["Part of Sb 5p lies far down, among the s bands, which pull its lower mark down to −8.8 eV, and can pull its centre too, which comes out at −3.37 eV, so neither is given as a value.", "The highest energy at which K 3p holds most of the states is −13.49 eV, and the next band begins 0.40 eV above that.", "The remaining notes are on the crystal's structure and ground state.", "The crystal's relaxation moved far from the starting structure."]}, "run_times": {"this_property": ["Our DFT code, r²SCAN+rVV10 single point with density of states (8 atoms, 80 k-points, 810-point k-mesh for the density of states): 2.3 min on 16 vCPUs (Intel Xeon)."]}}